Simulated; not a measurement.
{"formula": "C8H10O8P2U", "space_group": "P2_1/c", "property": "lattice thermal conductivity", "of": {"temperature_K": 600}, "method": {"name": "the phonons' Boltzmann equation with three-phonon, four-phonon and isotope scattering, and wave-like tunnelling between branches, on forces from r²SCAN+rVV10", "program": "The DFT code, phono3py 4.13 and FourPhonon 1.3, with our own scripts for the force constants", "known_error": "In our tests near 300 K, some in PBEsol, crystals that were too anharmonic for this method or had imaginary modes came out at 0.3 to 4 times the measured value."}, "notes": ["An element's sites are numbered in the order in which the structure lists them.", "Wavevectors q are in the reciprocal axes of the conventional cell.", "The vibrations are calculated without spin–orbit coupling, which can shift them with such heavy atoms.", "The remaining notes are on the crystal's structure and ground state.", "The gap in r²SCAN+rVV10 is typically 20 to 30% too narrow, by our tests.", "With spin–orbit coupling a gap in r²SCAN+rVV10 is usually too narrow, so it needn't be nearer the real one than the gap without."], "caution": "Some of these results are doubtful; see the notes after them.", "structure": {"cell": {"a": 10.985, "b": 6.29, "c": 8.98, "beta": 95.02}, "sites": [["U", "2a", 0, 0, 0], ["H", "4e", 0.1569, 0.0524, 0.475], ["H", "4e", 0.3127, 0.1547, 0.8698], ["H", "4e", 0.3453, 0.6615, 0.1669], ["H", "4e", 0.4045, 0.6032, 0.7504], ["H", "4e", 0.4342, 0.1373, 0.5605], ["C", "4e", 0.358, 0.7481, 0.2727], ["C", "4e", 0.3947, 0.0859, 0.9265], ["C", "4e", 0.4301, 0.62, 0.391], ["C", "4e", 0.4638, 0.2037, 0.0341], ["P", "4e", 0.2065, 0.6821, 0.8132], ["O", "4e", 0.0488, 0.23, 0.4746], ["O", "4e", 0.1336, 0.6165, 0.3375], ["O", "4e", 0.1495, 0.5411, 0.6883], ["O", "4e", 0.2247, 0.5489, 0.962]], "relaxed_in": "r²SCAN+rVV10", "starting_structure": "a measured one from the Crystallography Open Database"}, "values": {"conductivity_W_per_m_K": null}, "ground_state": {"method": "r²SCAN+rVV10", "program": "dft", "energy_above_hull_meV_per_atom": 112, "magnetic_order": "none"}, "notes_on_the_results": {"notes": ["The conductivity isn't settled, since the calculation gives its phonons a mean width of 17.8% of their frequencies, counting none as over 100%, which is too wide for the method, whose limit is 8%. That width may be the method's error, since the crystal has stiff bonds, with phonons up to 3192 cm⁻¹, and where such bonds swing, as in a molecular ion, this method can overstate four-phonon scattering. Without four-phonon scattering, whose calculated rates are unsure once they are so high, the mean width would be 3.3%. The fitted force constants give no imaginary phonon.", "The solution itself came to 1.47 W/(m K), as a mean over directions. That and the figures below may be far off, and count as no values. In our tests, crystals that were too anharmonic mostly came out at 0.4 to 0.9 times their measured conductivities, but CuI at 4 times. The force constants were fitted to the forces in 70 randomly displaced supercells, with Born charges found by perturbation theory with r²SCAN.", "By direction, the solution came to 1.43 W/(m K) along a, 1.71 along b and 1.23 along c, and its principal values are 1.01, 1.70 and 1.71. The lowest lies 34° from c.", "The heat capacity is 2.65 MJ/(m³ K). In displacements as large as classical thermal motion's, the cubic forces are 20% of the harmonic ones. The strongest bonds set that figure, which says little of a loosely held atom. Over all the modes, most of which carry little heat, the phonons' widths are on average 17.8% of their frequencies, and would be 3.3% without four-phonon scattering. Four-phonon collisions make 37% of the scattering of those that carry the heat.", "Half of the heat is carried by phonons below 31 cm⁻¹, and nine tenths below 193, in a spectrum that reaches 3192 and whose widest gap runs from 1632 to 3043. Half is carried by free paths of over 5.7 nm, in modes that hold 0.31% of the heat capacity. Half is carried by phonons that are faster than 1.8 km/s, and half by those that live longer than 3.1 ps. These medians follow whichever modes still carry the heat, so more scattering can raise them.", "By frequency, in steps of 50 cm⁻¹ from zero, the shares of the heat are 73, 10, 4, 4, 2, 1, 0, 0 and 1%, with 5% above 450. By branch, counted from the lowest at each wavevector, the first 6 carry 18, 25, 27, 3, 3 and 2%, and the other 168 together 21%.", "These are the 8 modes with the largest shares of the heat on this mesh of 75 wavevectors, each with its number of equivalent wavevectors, its frequency, speed and lifetime, and their joint share: branch 3 at q = (1/3, 0, 0), ×2, 44 cm⁻¹, 3.6 km/s, 4.4 ps, 9.2%; branch 3 at q = (0, 0, 1/5), ×2, 28 cm⁻¹, 4.1 km/s, 5.5 ps, 8.8%; branch 2 at q = (0, 0, 1/5), ×2, 17 cm⁻¹, 2.5 km/s, 12 ps, 7.4%; branch 2 at q = (0, 1/5, 1/5), ×4, 31 cm⁻¹, 2.4 km/s, 3.2 ps, 4.5%; branch 2 at q = (1/3, 1/5, 0), ×4, 30 cm⁻¹, 1.8 km/s, 5.1 ps, 4.3%; branch 3 at q = (0, 1/5, 0), ×2, 32 cm⁻¹, 2.8 km/s, 2.8 ps, 3.3%; branch 1 at q = (0, 1/5, 0), ×2, 19 cm⁻¹, 1.6 km/s, 7.0 ps, 2.8%; branch 1 at q = (1/3, 0, −1/5), ×2, 23 cm⁻¹, 2.4 km/s, 3.7 ps, 2.8%. The modes nearest Γ also stand for the longer waves that the mesh misses, so their shares, and those of the lowest frequencies, depend on the mesh. The four-phonon rates are sampled at random, so the lifetime and share of a mode that is scattered mostly that way can be far off.", "It would be 16% higher without four-phonon scattering, the same with one isotope of each element, and the same by relaxation times. Tunnelling between modes gives 84% of it, or 1.2 W/(m K), which is left out of the shares of the heat above. Our own correction for the longest sound waves, which phono3py's mesh samples poorly, gives 3% of the conductivity. In grains of 100 nm, whose walls scatter every phonon, it is 1.45 W/(m K), or 99% as much. That includes 1.2 W/(m K) of tunnelling, which was calculated again with the walls' scattering added to the modes' widths. Of the heat in those grains, tunnelling aside, half is carried below 32 cm⁻¹ and nine tenths below 204, and the lowest three branches carry 68%. With tunnelling, the conductivity within such a grain is 1.40 W/(m K) along a, 1.70 along b and 1.20 along c. Tunnelling isn't calculated again for the mean values without four-phonon scattering and with one isotope of each element, but is held at 1.2 W/(m K).", "By the fitted force constants, the lowest optical mode at Γ is 56 cm⁻¹, with 58% of its kinetic energy on U, 23% on O (12% on O1) and 10% on C; and the lowest mode of the waves that double the cell, at q = (1/2, 0, 0), is 28 cm⁻¹, moving the atoms mostly along c, with 53% of its kinetic energy on U, 30% on O and 13% on P. Under 40 cm⁻¹ the fit can be off by tens of cm⁻¹, and can hide a weak instability. A mode can be low because its atoms are heavy, so these shares needn't show which atom is held most loosely.", "At 600 K its phonons are strongly damped. Heat then also shifts their frequencies, which is left out, and can change the value by a third or more. The widths and the four-phonon share may be too high, and the conductivity too low, since the crystal has stiff bonds, with phonons up to 3192 cm⁻¹, and where such bonds swing, as in a molecular ion, this method can overstate four-phonon scattering. Hydrogen's zero-point motion is large, and its effect on the force constants is left out. In our test, r²SCAN gave LiH 1.5 times its measured conductivity, and NaH 3 times a pressed pellet's.", "A separate calculation of its harmonic spectrum, by frozen waves, found no imaginary mode at its own wavevectors.", "The remaining notes are on the crystal's structure and ground state.", "Its volume ends 5% smaller than in the measured structure from which it began."]}, "run_times": {"this_property": ["Drawing of randomly displaced supercells: 11 s on 4 vCPUs (AMD EPYC).", "r²SCAN+rVV10 single point, 74 runs: from 12 s (174 atoms, 4 k-points) to 3.0 min (290 atoms, 9 k-points) on 16 vCPUs, summing to 77 min.", "r²SCAN DFPT permittivity and Born charges with their ground state (58 atoms, 24 k-points, 96-point k-mesh for the field's response in a reduced basis): 5.7 min on 16 vCPUs (Intel Xeon).", "phono3py and FourPhonon, phonon Boltzmann transport with three-phonon scattering and randomly sampled four-phonon processes, after a fit of force constants to given forces (58 atoms, 75 three-phonon q-points): 25 min on 32 vCPUs (AMD EPYC).", "Together these used 35 vCPU-hours."]}}